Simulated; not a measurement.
{"formula": "PuBr2", "space_group": "P6_3mc", "property": "relaxed structure and formation energy", "method": {"name": "r²SCAN+rVV10", "program": "dft", "known_error": "On compounds of Pa to Cm in our tests, with or without rVV10, it missed over 50 measured formation enthalpies by 0.07 to 0.08 eV per atom and 147 volumes by 2.2% on average."}, "notes": ["A learned potential took the relaxation's first steps, and DFT finished it. No distortion of lower symmetry was looked for, except any that an order of spins or orbitals brings, so the crystal may be unstable against one.", "The values with spin–orbit coupling rest on a further run, with no atom moved and the spins started along c. All the others leave it out. With Pa to Cm we haven't tested the coupling's effect on the formation energy against measurement, and it can differ much between functionals and between programs.", "The hull is built from a list of measured and predicted phases of these elements, in the same method. Most of those were relaxed by a learned potential and then loosely by DFT, which in a few left the potential's cell as it was.", "In our tests the cohesive energies of Th to Cm missed by up to 1 eV per atom.", "The density takes Pu's mass number as 244.", "A label such as Br1 counts that element's sites, in the structure's order.", "A partly filled 5f shell has several states in r²SCAN, and a calculation can end in one that is up to 0.1 eV per atom above the lowest, with another gap and another ranking of the magnetic orders. In our tests, r²SCAN's volumes for metals with moments on plutonium ran from 6% too small to 10% too large. In our tests, r²SCAN put plutonium's dihalides, Pu₂Cl₅ and Pu₂Br₅ 50 to 150 meV per atom below mixtures of the metal and the trihalide. That is doubtful, since a study of the phase diagram of Pu and PuCl₃ found no lower chloride (Los Alamos report LADC-5728).", "The moments on plutonium are the spins alone, without the orbital moment, which opposes the spin and is usually as large or larger. The real moments on plutonium, and their order, may be quite different, and in many such metals they vanish. With five 5f electrons plutonium's real moment is about 1 μB at most, and with six it is zero, so a larger spin here doesn't mean a larger real moment.", "Plutonium has no stable isotope, so this crystal is radioactive.", "DFT can miss strong correlation in the 5f bands of plutonium, so the real states at the Fermi level may be quite different.", "Without a U, r²SCAN+rVV10 can turn an insulating oxide or halide with moments into a metal.", "r²SCAN+rVV10 can give a metal moments that are too large, or that the real one lacks, and can choose the wrong order."], "caution": "Some of these results are doubtful; see the notes after them.", "values": {"formation_energy_eV_per_atom": -1.778, "energy_above_hull_meV_per_atom": 38, "cohesive_energy_eV_per_atom": 4.0, "band_gap_eV": 0.0, "states_at_fermi_level_per_eV_per_atom": null, "unenhanced_sommerfeld_coefficient_mJ_per_K2_per_mol_of_atoms": null, "density_g_per_cm3": 7.32, "volume_Å3_per_atom": 30.52, "magnetic_order": "ferromagnetic", "kind_of_order_is_decided_in_this_method": false, "net_moment_μB_per_formula_unit": 6.0, "formation_energy_with_spin_orbit_eV_per_atom": -1.721, "band_gap_with_spin_orbit_eV": 0.0, "states_at_fermi_level_with_spin_orbit_per_eV_per_atom": null, "dimensions_of_bonding": 2, "is_polar": true, "nearest_neighbours_Å": {"Pu–Br": 2.95}, "neighbours": {"Pu": "6 Br at 2.95 Å [PuBr₆ octahedron, angles 83 to 97°]", "Br1": "3 Pu at 2.95 Å", "Br2": "3 Pu at 2.95 Å"}, "shortest_distances_of_other_pairs_Å": {"Pu–Pu": 3.9}, "lowest_mixture_of_other_formulas": [{"formula": "Pu3Br7", "space_group": "P6_3mc", "share_of_atoms": 0.952, "formation_energy_eV_per_atom": -1.907, "structure_is_from": "Alexandria"}, {"formula": "Pu", "share_of_atoms": 0.048}], "energy_above_that_mixture_meV_per_atom": 38}, "structure": {"cell": {"a": 3.904, "c": 13.871}, "sites": [["Pu", "2b", "1/3", "2/3", 0], ["Br", "2a", 0, 0, 0.1376], ["Br", "2b", "1/3", "2/3", 0.3625]], "relaxed_in": "r²SCAN+rVV10", "before_relaxation": {"source": "a calculated one from the Alexandria database", "space_group": "Cmc2_1", "cell": {"a": 4.124, "b": 7.139, "c": 14.191}, "sites": [["Pu", "4a", 0, 0.1741, 0], ["Br", "4a", 0, 0.1594, 0.3755], ["Br", "4a", 0, 0.4925, 0.6244]]}}, "notes_on_the_results": {"notes": ["The crystal's relaxation began in space group Cmc2_1 with 6 atoms in the primitive cell, and ended within 0.03 Å of the higher symmetry of space group P6_3mc.", "Through its 6 Br, Pu shares edges with 6 Pu.", "The strongest bonds, judged by their lengths, form layers, and the shortest contact between those is Br–Br at 3.85 Å.", "The formation energy is relative to distorted δ-Pu (not its usual form, antiferromagnetic in r²SCAN+rVV10, unlike the real metal) and solid Br₂.", "Another structure of this formula, one from Alexandria in space group P-3m1, lies 1 meV per atom below the crystal, which counts as a tie, and has nearly the same volume.", "The magnetic order is undecided, since the lowest states are too close to rank with confidence.", "No value is given for the states at the Fermi level or the Sommerfeld coefficient, since the states vary too steeply with energy there for an average to describe them."]}, "run_times": {"relaxation_and_ground_state": ["The learned potential PET-OMat, first guess at the structure, which DFT may not use (6 atoms): 6 s on 4 vCPUs (Intel Xeon).", "r²SCAN+rVV10 single point, 4 runs (6 atoms, spin-polarised): from 1.7 min to 1.9 min (both of those: 160 k-points, light settings) on 4 vCPUs (Intel Xeon), summing to 7.2 min.", "r²SCAN+rVV10 single point, 7 runs (spin-polarised, light settings): from 34 s (6 atoms, 432 k-points) to 5.0 min (12 atoms, 96 k-points) on 16 vCPUs (Intel Xeon), summing to 19 min.", "r²SCAN+rVV10 relaxation, 6 runs (spin-polarised): from 2.0 min (6 atoms, 300 k-points, 3 steps) to 8.6 min (12 atoms, 120 k-points, 7 steps) on 16 vCPUs (Intel Xeon), summing to 31 min.", "r²SCAN+rVV10 single point with band energies, 2 runs (6 atoms, 540 k-points, spin-polarised): 93 s (bands at 24 k-points) and 2.1 min (bands at 242 k-points) on 16 vCPUs (Intel Xeon).", "r²SCAN+rVV10 single point with density of states (6 atoms, 128 k-points, 1,024-point k-mesh for the density of states, spin-polarised): 53 s on 16 vCPUs (Intel Xeon).", "r²SCAN+rVV10+SOC single point with density of states (6 atoms, 128 k-points, 1,024-point k-mesh for the density of states): 4.1 min on 16 vCPUs (Intel Xeon).", "Together these used 16 vCPU-hours."]}}